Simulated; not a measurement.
{"title": "C in place of As, by its depth in GaAs(110), strained by +3.0% in its plane", "sort": "surface segregation", "process": "epitaxy on GaAs from the vapour, or its doping, pretreatment or contamination", "equation": "C (deep) + As (shallow) → C (shallow) + As (deep)", "surface": "GaAs(110), strained by +3.0% in its plane: unreconstructed, and the face of cleavage rather than the usual one of growth. It is clean.", "series": [{"series": "surface segregation, as the strain changes (dopant: C; its sublattice: anion sites; crystal: GaAs; face: (110); cover: none)", "what_changes": "the strain", "here": "strained by +3.0% in its plane"}, {"series": "surface segregation, as the face changes (dopant: C; its sublattice: anion sites; crystal: GaAs; cover: none; strain: strained by +3.0% in its plane)", "what_changes": "the face", "here": "(110)"}, {"series": "surface segregation, as the dopant changes (its sublattice: anion sites; crystal: GaAs; face: (110); cover: none; strain: strained by +3.0% in its plane)", "what_changes": "the dopant", "here": "C"}], "method": {"slab": "The slab has 9 atomic layers, and was built, before its strain, at the bulk's r²SCAN+rVV10 lattice constants. Its lowest layer is held, as is the underside's ending of H. The top's reconstruction and cover were chosen, and weren't tested against others. The dopant was relaxed from the lattice's sites. No other form, such as an interstitial, was searched for. For this record DFT relaxed all but the 24 held atoms of the slab's 120 (Ga₅₄As₅₃CH₁₂), in a periodic cell of 12.34 by 11.63 Å at 90° (1.44 nm²) that is 30 Å high.", "dft": "Plane-wave PAW DFT in our DFT code, with a cutoff of 510 eV (around which the plane waves fade out), a 2×2 mesh of k-points shifted from Γ by 0.5 and 0.5 of a step, Gaussian smearing of 0.02 eV and a dipole correction. Structures were converged on r²SCAN+rVV10's own forces, to 0.03 eV/Å unless a doubt says otherwise, by our optimiser, in which a learned potential only chooses the next point. Each energy is then a single point with a search for lower electronic states, magnetic ones included. The values in HSE06-D3(BJ), rev-vdW-DF2 and RPBE are such single points on r²SCAN+rVV10's structures, and not those methods' own minima or saddles. RPBE has no dispersion term, so can put a state that dispersion binds, as it does a large adsorbed molecule, far too high.", "search": "Each slab was relaxed by DFT from the built lattice, with no search for rebuilt forms, so a lower form may exist.", "warnings": "The optimiser's points go through the program's interface for dynamics, which can warn of a trajectory's energy whenever the search jumps to an unrelated structure. A real change of electronic state at a given structure shows against its single point, and is then listed as a doubt."}, "known_errors": ["This sort of step missed our check against measurements. Against 6 measured segregation enthalpies on Si(001) and Ge(001), r²SCAN+rVV10 was off by 0.29 eV on average (53% of their mean size), and too low in 4. On the same structures the error was 0.30 eV (53%) in HSE06-D3(BJ), 0.26 eV (47%) in rev-vdW-DF2, 0.28 eV (51%) in RPBE. Of 9 differences over 0.3 eV between those cases, r²SCAN+rVV10 had the right sign in 8, and was off by 0.39 eV (72%) on average. The references are all one laboratory's, from growth that may not have reached equilibrium, and no compound was checked.", "On our structures, mostly of non-metals, VASP's single points repeated 133 of r²SCAN+rVV10's barriers to 0.008 eV on average (1% of their mean size), and 159 reaction energies to 0.012 eV (1%). A finer k-mesh moved such values by under 0.01 eV on average (under 1%), and by 0.17 eV at most.", "Segregation energies can depend more on the k-mesh than that average, where the dopant gives a carrier. A dopant can also give its carrier to the surface's own states, and its energy then needn't have levelled off by the deep reference's layer.", "Energies are electronic ones, extrapolated to no smearing, with no zero-point, thermal or entropy terms and no spin–orbit coupling. They hold for this slab and coverage, and the slab's size wasn't varied for this case."], "values": [{"quantity": "segregation energy to the top atomic layer", "definition": "The neutral slab's energy with the C atom there, less that with it in the sixth atomic layer, so it's negative where the shallower site is favoured. There is one C atom to 144 Å² of the face, so neither state is the dilute bulk's.", "eV": {"r²SCAN+rVV10": -0.13, "HSE06-D3(BJ)": -0.4, "rev-vdW-DF2": 0.22, "RPBE": 0.11}, "agreement": "The slab's 3 methods with dispersion disagree on the sign, and span 0.62 eV, or 477% of r²SCAN+rVV10's value. RPBE, without dispersion, has the opposite sign to r²SCAN+rVV10."}, {"quantity": "segregation energy to the second atomic layer", "definition": "As for the value before, at this site.", "eV": {"r²SCAN+rVV10": -0.22, "HSE06-D3(BJ)": -0.26, "rev-vdW-DF2": -0.15, "RPBE": -0.18}, "agreement": "The slab's 3 methods with dispersion agree on the sign, and span 0.11 eV, or 50% of r²SCAN+rVV10's value. RPBE, without dispersion, has the same sign as r²SCAN+rVV10."}, {"quantity": "segregation energy to the third atomic layer", "definition": "As for the value before, at this site.", "eV": {"r²SCAN+rVV10": 0.03, "HSE06-D3(BJ)": 0.01, "rev-vdW-DF2": 0.05, "RPBE": 0.06}, "agreement": "The slab's 3 methods with dispersion agree on the sign, and span 0.04 eV."}, {"quantity": "segregation energy to the fourth atomic layer", "definition": "As for the value before, at this site.", "eV": {"r²SCAN+rVV10": -0.05, "HSE06-D3(BJ)": -0.06, "rev-vdW-DF2": -0.04, "RPBE": -0.04}, "agreement": "The slab's 3 methods with dispersion agree on the sign, and span 0.02 eV. RPBE, without dispersion, has the same sign as r²SCAN+rVV10."}], "notes": ["HSE06-D3(BJ)'s values are less sure, since the program warned of the state “C in the second atomic layer”, the state “C in the third atomic layer”, the state “C in the fourth atomic layer” and the state “C in the sixth atomic layer” (gap may close)."], "states": {"about": "All of these are r²SCAN+rVV10's, unless a key names another method. An atom's number is its place in the cell, and a bonded neighbour is any atom within about 1.3 times the sum of the covalent radii, which at a saddle can be a mere contact. Atoms' moments are Hirshfeld's. A slab's gap and edges are those of the whole thin slab at its k-points, surface states and underside included, so they aren't the material's own. Those points omit Γ, so they can overstate even the slab's gap, and serve only to compare states. The dipole is the whole cell's, and is positive where its positive end is on top.", "each": [{"state": "C in the top atomic layer", "formula": "Ga₅₄As₅₃CH₁₂", "forms_relaxed_by_dft": 1, "bonded_neighbours_Å": {"C2": "Ga4 2.00, Ga5 2.00, Ga14 2.01"}, "bader_charges_e": {"C2": -1.19}, "moments_muB": {"cell": 1.0, "C2": 0.66}, "gap_eV": {"r²SCAN+rVV10": 1.05, "HSE06-D3(BJ)": 1.46}, "band_edges_from_the_vacuum_eV": {"r²SCAN+rVV10": {"highest_filled": -5.3, "lowest_empty": -4.25}, "HSE06-D3(BJ)": {"highest_filled": -5.46, "lowest_empty": -4.0}}, "dipole_e_Å": -0.08, "positions_Å": "C2 4.11 1.54 22.41; Ga4 2.27 2.31 22.47; Ga5 5.96 2.31 22.47; Ga14 4.11 0.02 21.11"}, {"state": "C in the second atomic layer", "formula": "Ga₅₄As₅₃CH₁₂", "forms_relaxed_by_dft": 1, "bonded_neighbours_Å": {"C17": "Ga5 1.99, Ga29 2.06, Ga21 2.07, Ga20 2.07"}, "bader_charges_e": {"C17": -1.42}, "moments_muB": {"cell": 0.94}, "gap_eV": {"r²SCAN+rVV10": 0.05, "HSE06-D3(BJ)": 0.13}, "band_edges_from_the_vacuum_eV": {"HSE06-D3(BJ)": {"highest_filled": -5.68, "lowest_empty": -5.55}}, "dipole_e_Å": -0.33, "positions_Å": "Ga5 6.15 2.82 22.18; C17 6.17 4.32 20.87; Ga20 4.47 5.50 21.01; Ga21 7.87 5.50 21.01; Ga29 6.17 3.08 19.23"}, {"state": "C in the third atomic layer", "formula": "Ga₅₄As₅₃CH₁₂", "forms_relaxed_by_dft": 1, "bonded_neighbours_Å": {"C26": "Ga38 2.04, Ga14 2.05, Ga28 2.08, Ga29 2.08"}, "bader_charges_e": {"C26": -1.4}, "moments_muB": {"cell": 0.82}, "gap_eV": {"r²SCAN+rVV10": 0.04, "HSE06-D3(BJ)": 0.11}, "band_edges_from_the_vacuum_eV": {"HSE06-D3(BJ)": {"highest_filled": -5.59, "lowest_empty": -5.48}}, "dipole_e_Å": -0.24, "positions_Å": "Ga14 4.11 0.23 20.66; C26 4.11 1.41 18.98; Ga28 2.41 2.60 18.99; Ga29 5.82 2.60 18.99; Ga38 4.11 0.17 17.36"}, {"state": "C in the fourth atomic layer", "formula": "Ga₅₄As₅₃CH₁₂", "forms_relaxed_by_dft": 1, "bonded_neighbours_Å": {"C41": "Ga53 2.04, Ga29 2.05, Ga45 2.08, Ga44 2.08"}, "bader_charges_e": {"C41": -1.4}, "moments_muB": {"cell": 0.66}, "gap_eV": {"r²SCAN+rVV10": 0.03, "HSE06-D3(BJ)": 0.1}, "band_edges_from_the_vacuum_eV": {"HSE06-D3(BJ)": {"highest_filled": -5.53, "lowest_empty": -5.43}}, "dipole_e_Å": -0.16, "positions_Å": "Ga29 6.17 3.09 18.67; C41 6.17 4.30 17.02; Ga44 4.47 5.50 17.05; Ga45 7.87 5.50 17.05; Ga53 6.17 3.08 15.39"}, {"state": "C in the sixth atomic layer", "formula": "Ga₅₄As₅₃CH₁₂", "forms_relaxed_by_dft": 1, "bonded_neighbours_Å": {"C65": "Ga53 2.05, Ga77 2.05, Ga69 2.08, Ga68 2.08"}, "bader_charges_e": {"C65": -1.4}, "gap_eV": {"r²SCAN+rVV10": 0.01, "HSE06-D3(BJ)": 0.09}, "dipole_e_Å": 0.01, "positions_Å": "Ga53 6.17 3.08 14.74; C65 6.17 4.29 13.09; Ga68 4.46 5.49 13.09; Ga69 7.87 5.49 13.09; Ga77 6.17 3.07 11.45"}]}, "run_times": ["r²SCAN+rVV10 relaxation in our DFT code, with the learned potential PET-MAD choosing the steps, 5 runs (120 atoms): 483 to 849 s each on 32 vCPUs (AMD EPYC, Intel Xeon).", "r²SCAN+rVV10 single point in our DFT code, with a search for lower electronic states, 5 runs (120 atoms): 219 to 342 s each on 32 vCPUs (AMD EPYC, Intel Xeon).", "rev-vdW-DF2 single point in our DFT code, with a search for lower electronic states, 5 runs (120 atoms): 169 to 401 s each on 32 vCPUs (AMD EPYC, Intel Xeon).", "RPBE single point in our DFT code, with a search for lower electronic states, 5 runs (120 atoms): 199 to 957 s each on 32 vCPUs (AMD EPYC, Intel Xeon).", "HSE06-D3(BJ) single point in our DFT code, with a search for lower electronic states, 5 runs (120 atoms): 39 to 45 s each on one H100."]}